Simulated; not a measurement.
{"formula": "Ca2IrPd3Ge4", "space_group": "P-4m2", "property": "optical response and colour of a metal", "method": {"name": "r²SCAN", "program": "dft", "known_error": "In our tests on 21 metals, its reflectance near 633 nm missed the measured one by 4 percentage points in the median, but by 19 to 28 in copper, TiN and AuAl₂, and in an earlier test by 38 in VN."}, "notes": ["The spectrum is that of independent particles, without local fields or spin–orbit coupling. The free electrons' damping isn't calculated, but taken as 0.1 eV. The transitions between bands are smeared by 0.1 eV, and their lifetimes, which would smooth peaks and dips, are left out.", "A reflectance is a flat surface's at normal incidence, and the colour is that of its mirror reflection in daylight. They and ε are means over polarisations. The film is free-standing and has that mean ε, and the sunlight is AM1.5G. The sphere is far smaller than the wavelength, and a value for a range is a mean over photon energy.", "The lowest plasmon is taken as the first energy at which ε₁ rises through zero with an ε₂ under 2, or under 5 if that zero is sharp. The strongest peak of energy loss can lie far higher. Over 8 eV ε₁ often grazes zero, so the plasmon can be many eV wide, and another zero could have counted. Its energy hasn't been tested against measurement."], "values": {"unscreened_plasma_energy_of_free_electrons_eV": 4.66, "least_unscreened_plasma_energy_over_polarisations_eV": 2.07, "polarisation_of_plasmon_and_onset": "across c", "lowest_plasmon_eV": 14.1, "interband_onset_eV": null, "reflectance_percent": {"450 nm": 47, "550 nm": 63, "633 nm": 60, "650 nm": 60}, "permittivity_at_633_nm": {"ε1": -6.7, "ε2": 16}, "interband_ε2": {"0.5 eV": 44, "0.75 eV": 50, "1 eV": 34, "1.25 eV": 32, "1.5 eV": 22, "2 eV": 16, "3 eV": 6.2, "5 eV": 7.0}, "plasmonic_quality_−ε1/ε2_at_633_nm": 0.42, "colour_CIELAB": {"L*": 82, "a*": -5, "b*": 13, "C*": 14}, "sunlight_absorbed_by_an_opaque_piece_percent": 37, "daylight_through_a_10_nm_film_percent": 33, "width_of_hyperbolic_range_eV": 0.0, "absorption_of_a_small_sphere_in_water_um2_per_um3": {"400 to 700 nm": 28, "700 to 1350 nm": 4.8}, "mean_interband_ε2_from_800_to_2500_nm": 36}, "structure": {"cell": {"a": 4.143, "c": 10.708}, "sites": [["Ca", "2g", 0, 0.5, 0.2518], ["Ir", "1a", 0, 0, 0], ["Pd", "1b", 0.5, 0.5, 0], ["Pd", "2g", 0, 0.5, 0.6386], ["Ge", "1c", 0.5, 0.5, 0.5], ["Ge", "1d", 0, 0, 0.5], ["Ge", "2g", 0, 0.5, 0.8702]], "relaxed_in": "r²SCAN", "starting_structure": "a calculated one from the Alexandria database"}, "ground_state": {"method": "r²SCAN", "program": "dft", "energy_above_hull_meV_per_atom": 33, "magnetic_order": "none"}, "notes_on_the_results": {"notes": ["The free electrons' plasma energy is 4.66 eV (5.5 across c and 2.1 along c). The plasmon is given for light polarised across c, where the crystal conducts best. That polarisation's ε₁ first rises through zero at 3.44 eV, but with an ε₂ of 5.7 that is too damped to count as a plasmon. The lowest zero that is sharp, or has little loss, is the plasmon at 14.10 eV.", "Up to 8 eV, the mean ε₂ of the transitions between bands has a local peak of 7.8 at 4.2 eV. For light polarised across c, the ε₂ of the transitions between bands is already over 1 at 0.3 eV, the lowest energy that is looked at, so no onset is given. A clear window, in which it stays under 1 just above the plasmon, is looked for only where the plasmon lies under 5 eV.", "At 633 nm, depending on the polarisation, it reflects 58% across c and 62% along c, a contrast of 4 points.", "Between 0.5 and 5 eV, a small sphere of it in water absorbs with its most prominent peak at 3.15 eV, where its cross-section for each volume is 47 μm² per μm³ and ε is −1.8 + 5.9i for the polarisation that absorbs most. By 5 eV that cross-section has risen further, to 57. The sphere's plasmon needs ε₁ near −3.5 and a small ε₂.", "From 5.54 eV to 7.13 eV, ε₁ is negative for one polarisation and positive for another, and that is the widest of several such stretches. But to count as hyperbolic it has to be larger in size than ε₂ in both, and no such range is 0.05 eV wide. Within that stretch it comes nearest at 6.08 eV, where ε is 0.90 + 5.8i across c and −1.7 + 6.4i along c."]}, "run_times": {"this_property": ["r²SCAN single point with independent-particle optics (10 atoms, 324 k-points, 162-point k-mesh for the optics, 161 bands, k·p interpolation between the k-points): 2.5 min on 4 vCPUs (AMD EPYC)."]}}